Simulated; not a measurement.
{"formula": "CsSnCl3", "space_group": "Pm-3m", "property": "relaxed structure and formation energy", "method": {"name": "r²SCAN+rVV10", "program": "dft", "known_error": "On compounds with a large volume per atom in our tests, it missed measured formation enthalpies by 0.06 eV per atom and volumes by 1.7% on average. Its competing phases and elements may have used one too. Put on one zero, their energies agreed within 0.13 meV per atom in nine of ten, but about one magnetic run in fifty ended in another state."}, "notes": ["A learned potential took the relaxation's first steps, and DFT finished it. No distortion of lower symmetry was looked for, except any that an order of spins or orbitals brings, so the crystal may be unstable against one.", "The values with spin–orbit coupling rest on a further run, with no atom moved. All the others leave it out.", "The hull is built from a list of measured and predicted phases of these elements, in the same method. Most of those were relaxed by a learned potential and then loosely by DFT, which in a few left the potential's cell as it was.", "The formation energy is relative to bcc Cs, grey Sn and Cl₂ molecules.", "A real form can lie above another if it is made at high pressure or temperature. DFT can also misrank two forms, as r²SCAN puts rutile above anatase, and hcp Co above bcc.", "With spin–orbit coupling a gap in r²SCAN+rVV10 is usually too narrow, so it needn't be nearer the real one than the gap without."], "caution": "Some of these results are doubtful; see the notes after them.", "values": {"formation_energy_eV_per_atom": -1.697, "energy_above_hull_meV_per_atom": 27, "cohesive_energy_eV_per_atom": 3.33, "band_gap_eV": 0.81, "gap_is_direct": true, "least_direct_gap_eV": 0.81, "density_g_per_cm3": 3.53, "volume_Å3_per_atom": 33.65, "magnetic_order": "none", "formation_energy_with_spin_orbit_eV_per_atom": -1.691, "band_gap_with_spin_orbit_eV": 0.46, "least_direct_gap_with_spin_orbit_eV": 0.46, "dimensions_of_bonding": 3, "is_polar": false, "nearest_neighbours_Å": {"Sn–Cl": 2.76, "Cs–Cl": 3.9}, "neighbours": {"Cs": "12 Cl at 3.90 Å [CsCl₁₂ cuboctahedron]", "Sn": "6 Cl at 2.76 Å [SnCl₆ octahedron]", "Cl": "2 Sn at 2.76 Å (180° apart) and 4 Cs at 3.90 Å"}, "lowest_mixture_of_other_formulas": [{"formula": "CsSn2Cl5", "space_group": "I4/mcm", "share_of_atoms": 0.533, "formation_energy_eV_per_atom": -1.546, "structure_is_from": "the Materials Project"}, {"formula": "Cs2SnCl4", "space_group": "Pnma", "share_of_atoms": 0.467, "formation_energy_eV_per_atom": -1.895, "structure_is_by_analogy": true}], "energy_above_that_mixture_meV_per_atom": 13}, "measured": ["The measured band gap is 2.88 eV, at an unstated temperature, by optical absorption, on a film, taken here to be of the form with space group Pm-3m (Tao et al., arXiv:1902.06646, 2019).", "The measured optical gap is 2.83 eV, at room temperature, by diffuse reflectance, on a powder, taken here to be of the form with space group Pm-3m (Karmakar et al., Chemical Science, 2020).", "A measured gap includes the effects of vibrations and of spin–orbit coupling, which usually narrow it, and an optical one is lower again by the exciton's binding. Where the gap is indirect, a value that isn't said to be direct or indirect may be the lowest direct gap.", "Measured: band gap 2.83 eV (cubic perovskite, powder, 300 K, UV-visible diffuse reflectance).", "Measured on CsSnCl3 (monoclinic, P21/c): density 3.46 g/cm³ (single crystal, X-ray density).", "Measured on CsSnCl3 (monoclinic, P21/c): density 3.45 g/cm³ (single crystal, directly measured density).", "Measured: volume 33.35 Å³/atom (diffraction)."], "structure": {"cell": {"a": 5.521}, "sites": [["Cs", "1a", 0, 0, 0], ["Sn", "1b", 0.5, 0.5, 0.5], ["Cl", "3c", 0, 0.5, 0.5]], "relaxed_in": "r²SCAN+rVV10", "before_relaxation": {"source": "a calculated one from the Materials Project", "space_group": "Pm-3m", "cell": {"a": 5.565}, "sites": [["Cs", "1a", 0, 0, 0], ["Sn", "1b", 0.5, 0.5, 0.5], ["Cl", "3c", 0, 0.5, 0.5]]}}, "notes_on_the_results": {"notes": ["Through its 6 Cl, Sn shares corners with 6 Sn (Sn–Cl–Sn 180°). That count leaves out Cs.", "The crystal lies 27 meV per atom above another structure of this formula, a measured one (COD 1527954) in space group P2_1/c. That structure has a formation energy of −1.724 eV per atom and 32.9 Å³ per atom, and is listed with 20 atoms in its primitive cell. On its own mesh of k-points, that structure's gap is 3.2 eV in r²SCAN+rVV10.", "The relaxed crystal is itself among the listed phases, one from the Materials Project, and the Materials Project or the COD lists a sample in its space group.", "No moments survive from a start with parallel spins.", "The band gap is direct, at R.", "At its size, the gap in r²SCAN+rVV10 is typically 20 to 40% too narrow, by our tests, and can be under half the real one."]}, "run_times": {"relaxation_and_ground_state": ["r²SCAN+rVV10 single point, 3 runs (5 atoms): from 4 s (5×5×5 k-mesh) to 6 s (256 k-points) on 4 vCPUs, summing to 16 s.", "r²SCAN+rVV10 relaxation (5 atoms, 108 k-points, 5 steps): 8 s on 4 vCPUs (Intel Xeon 6975P-C).", "r²SCAN+rVV10 single point with band energies, 2 runs (5 atoms, 128 k-points): 7 s (bands at 48 k-points) and 8 s (bands at 2 k-points) on 4 vCPUs (Intel Xeon).", "r²SCAN+rVV10+SOC single point with band energies (5 atoms, 5×5×5 k-mesh, bands at 6 k-points): 7 s on 4 vCPUs (Intel Xeon 6975P-C).", "r²SCAN+rVV10+SOC single point with band energies (5 atoms, 5×5×5 k-mesh, with a search for the band edges over many further k-points): 3 s on one H100 GPU.", "Together these used 3.1 vCPU-minutes and 3 s of an H100."]}}